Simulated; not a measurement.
{"formula": "Rb2CoMnS4", "space_group": "Fddd", "property": "magnetocrystalline anisotropy and orbital moments", "method": {"name": "r²SCAN with spin–orbit coupling, in the projected form, by second variation, summed by tetrahedra", "program": "dft", "known_error": "On 20 ferromagnetic metals in our tests, given their measured structures and orders, it had the measured easy direction for 16 and the anisotropy constant within a factor of two for 10, but another order can reverse its sign. r²SCAN has no unique form for spins that can tilt. On 60 random magnets with small cells, in the DFT code but with smearing, older PAW data and coarser k-meshes, the spin–orbit part in its multicollinear form, which we trust less, differed from the projected form's by a median of 21%, and had the other sign for 6. In the projected form, second variation came within 10% of self-consistent runs for 56 of the 58 of those that had both."}, "notes": ["The anisotropy is for 0 K, and includes the dipolar energy. We haven't tested the orbital moments against measurements.", "The remaining notes are on the crystal's structure and ground state.", "r²SCAN+rVV10 can give a metal moments that are too large, or that the real one lacks, and can choose the wrong order."], "caution": "The crystal's structure or ground state is in some doubt; see the notes after the results.", "structure": {"origin_choice": 2, "cell": {"a": 5.341, "b": 13.243, "c": 23.13}, "sites": [["Rb", "16g", 0.125, 0.125, 0.4467], ["Co", "8a", 0.125, 0.125, 0.125], ["Mn", "8b", 0.125, 0.125, 0.625], ["S", "32h", 0.1275, 0.28, 0.9286]], "relaxed_in": "r²SCAN+rVV10", "starting_structure": "a calculated one from the Alexandria database"}, "values": {"anisotropy_constant_MJ_per_m3": 0.055, "anisotropy_energy_meV_per_magnetic_atom": 0.035, "easy_axis": "c", "hard_axis": "a", "direction_is_clear_of_the_k_point_error": true, "orbital_moments_μB": {"spins along c": {"Co": 0.071, "Mn": 0.015, "S": 0.003}, "spins along b": {"Co": 0.07, "Mn": 0.014, "S": 0.002}}}, "ground_state": {"method": "r²SCAN+rVV10", "program": "dft", "energy_above_hull_meV_per_atom": 12, "magnetic_order": "ferrimagnetic", "kind_of_order_is_decided_in_this_method": false}, "notes_on_the_results": {"notes": ["In the calculated order, spins are opposed in all of the Co–Mn pairs at 2.67 Å. The real crystal's pattern can be another.", "Spin–orbit coupling is added to the collinear state by second variation. In r²SCAN the spin moments within atomic spheres are Co 2.36, Mn −3.05, S 0.15 μB. The magnetic atoms are taken to be those of Co and Mn.", "The easiest direction is c. Spins along b cost 0.0349 meV per magnetic atom more, and along a, the hardest, 0.0678. The barrier between the first two is K = 0.055 MJ/m³, to within about 0.014 from the k-points and how they are summed.", "In meV per magnetic atom, the energy along b less that along c is made of +0.0161 from spin–orbit coupling in second variation with smearing, +0.0179 from removing the smearing and +0.0009 from the dipolar fields between the atoms (without a sample's shape). Half the change in each element's spin–orbit energy is Rb −0.0043, Co +0.0064, Mn +0.0078, S +0.0059. That splits what two elements cause together equally between them, and would add up to the first part if second order were exact. The shares leave out what removing the smearing adds, so they are at best a rough guide to which element causes the anisotropy.", "Orbital moments are means over a site's atoms, projected on orthogonalised (Löwdin) atomic orbitals, in second variation, and positive where parallel to the atom's spin.", "The dipolar part is summed over the spin density of the run without spin–orbit coupling. It leaves out each atom's field on itself, taking an atom to be all the points that lie nearest to it. With touching spheres as the atoms, it would be +0.0013 meV per magnetic atom, in place of +0.0009.", "In its projected form, r²SCAN sees the spin density only along the direction that is being tested, so a tilt of the spins away from that direction has no exchange field.", "The finest k-mesh has 1,296 points. The directions' energies are summed on it by tetrahedra, which have no smearing but converge more slowly with the k-mesh. The density, the spin and orbital moments and the elements' shares have a Gaussian smearing of 0.1 eV. The PAW data and the cutoff, of 561 eV, are the defaults of the DFT code.", "The remaining notes are on the crystal's structure and ground state.", "The ground state's bands, in r²SCAN+rVV10, touch or overlap only slightly, and that functional can close a real gap."]}, "run_times": {"this_property": ["r²SCAN single point (16 atoms, 162 k-points, spin-polarised): 67 s on 8 vCPUs (Intel Xeon).", "NumPy and SciPy, dipolar sum over the spin density: 16 s on 8 vCPUs (Intel Xeon).", "r²SCAN single point with force-theorem magnetic anisotropy, continued from the converged state (16 atoms, 162 k-points, 1,296-point k-mesh for the non-self-consistent bands, spin-polarised): 9.6 min on 8 vCPUs (Intel Xeon).", "Together these used 88 vCPU-minutes."]}}